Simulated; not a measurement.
{"formula": "Ge4SeS3", "space_group": "P-1", "property": "a dopant's or impurity's charge states, levels and formation energy", "of": {"defect": "Pd on Ge's site", "site": ["Ge", "2i", 0.1141, 0.2519, 0.1172]}, "series": ["Guests on Ge's site in Ge4SeS3 (P-1)", "Pd on Ge's site in different crystals"], "results": {"r²SCAN+rVV10": {"method": {"name": "r²SCAN+rVV10 supercell at one k-point, searched from several starting structures in PBEsol, corrected for its size, and set against HSE06's band edges, with the energies of the states that are stable or nearly so from a larger supercell of 144 atoms at four k-points", "program": "VASP 6.6.1 for the supercells and the alignment of the band edges, and our DFT code for the host's permittivities, gap in HSE06 and competing phases, with our own scripts for the search, the relaxations and the size correction", "known_error": "As it's run here, against 33 measured levels of 4d and 5d metals on a site (21 in Si or Ge), this method was 0.18 eV off on average, or 14% of the gap (35% at worst), and mostly too high, where guessing mid-gap is 26% off. Any that it didn't find in the gap (5) count as at its edge. That passed our mark. The tests of the method as it's run here weren't blind: the calculation, and our rules for which values count, were refined after results on those cases had been seen, though nothing was fitted to them. Formation energies were checked only for 8 interstitial 3d metals in Si, and were 0.43 eV (16%) from measured ones on average, and mostly too low.", "formation_energies": "They are VASP's, all raised by 0.02 eV, which is our DFT code's difference from it on single points at a charge of −1, each with its own elements. That is because VASP's PAW files here are lighter."}, "values": {"host_band_gap_in_HSE06_eV": 1.62, "stable_charges": [0, -1, -2], "transition_levels": [{"charges": "0/-1", "above_valence_band_eV": 0.59, "below_conduction_band_eV": 1.02}, {"charges": "-1/-2", "above_valence_band_eV": 0.82, "below_conduction_band_eV": 0.8}], "formation_energy_with_fermi_level_at_valence_band_top_eV": {"+1": 1.65, "0": 1.54, "-1": 2.13, "-2": 2.95}, "formation_energy_with_fermi_level_in_mid_gap_eV": 1.32, "growth_for_these_energies": {"favours_the_defect": "most", "chemical_potentials_from_elements_at_0_K_eV": {"Pd": -0.94, "Ge": 0.0}, "in_equilibrium_with": ["the phases into which the crystal would decompose, in its place", "elemental Ge", "solid GeS₂ from the Materials Project", "solid PdGeS (structure by analogy)"]}, "unpaired_electrons": {"0": 0, "-1": 1, "-2": 0}, "capture_of_a_carrier": {"check_of_the_relaxation_energy": {"method": "r²SCAN+rVV10 in VASP, on its own structures, corrected for each cell's size", "in_the_first_supercell_at_one_k_point_eV": 0.24, "in_144_atoms_with_four_k_points_eV": 0.24}, "charge_before": -2, "captures": "hole", "zero_phonon_line_eV": 0.82, "relaxation_energy_eV": 0.24, "mean_phonon_energy_meV": null, "huang_rhys_factor": null, "classical_barrier_to_nonradiative_capture_eV": 0.34, "emission_peak_if_radiative_eV": 0.57, "emission_width_at_300_K_eV": null}}, "bader_charges": {"method": "Bader's partition of r²SCAN+rVV10's density in our DFT code, on VASP's structures and spins, in units of e. They are usually much smaller than formal charges.", "by_the_cell's_charge": {"0": {"guest": 0.3, "atom_that_it_replaces": 0.81, "nearest_neighbours": [{"element": "Se", "count": 1, "mean_charge": -0.53, "in_the_perfect_crystal": -0.68}, {"element": "S", "count": 3, "mean_charge": -0.77, "in_the_perfect_crystal": -0.86}]}, "−1": {"guest": 0.16, "atom_that_it_replaces": 0.81, "nearest_neighbours": [{"element": "Ge", "count": 2, "mean_charge": 0.82, "in_the_perfect_crystal": 0.83}, {"element": "Se", "count": 1, "mean_charge": -0.61, "in_the_perfect_crystal": -0.68}, {"element": "S", "count": 3, "mean_charge": -0.83, "in_the_perfect_crystal": -0.86}]}, "−2": {"guest": 0.0, "atom_that_it_replaces": 0.81, "nearest_neighbours": [{"element": "Ge", "count": 2, "mean_charge": 0.79, "in_the_perfect_crystal": 0.83}, {"element": "Se", "count": 1, "mean_charge": -0.66, "in_the_perfect_crystal": -0.68}, {"element": "S", "count": 3, "mean_charge": -0.86, "in_the_perfect_crystal": -0.86}]}}}, "second_code": {"method": "Our DFT code repeated the stable states in r²SCAN+rVV10 as single points on VASP's structures and spins, with its own PAW files and its own energies of the elements. It then searched each for a lower electronic state, with the spin free and the atoms held. The structures, the band edges, any change in a larger supercell and any hydrogen-like estimate are taken from the first calculation, so those aren't checked.", "levels_above_valence_band": {"(0/−1)": {"VASP_eV": 0.59, "dft_eV": 0.6, "difference_as_percent_of_the_gap": 0.3}, "(−1/−2)": {"VASP_eV": 0.82, "dft_eV": 0.84, "difference_as_percent_of_the_gap": 1.4}}, "formation_energy_from_the_elements_in_mid_gap": {"VASP_eV": 0.37, "dft_eV": 0.39, "difference_as_percent": 4.9}, "search_by_charge": {"0": "It found no state more than 0.05 eV lower.", "−1": "It found no state more than 0.05 eV lower.", "−2": "It found no state more than 0.05 eV lower."}}, "g0w0": {"method": "Our DFT code ran G₀W₀ from r²SCAN, without spin–orbit coupling, on the host's own cell, with a k-mesh of 3×3×2, and on the defect's closed shells, with the supercell's 64 sites and one k-point. A closed shell's quasiparticle gives the level with the atoms held, and our own code corrects that for the cell's size, taking its charge as a point. VASP's energy of the relaxation that follows is added where an electron leaves, and subtracted where one arrives. A level that takes several electrons at once is the mean of its steps. These levels weren't converged in the cell's size or checked against measurements, and a d or f level can depend strongly on the functional from which G₀W₀ starts.", "host's_gap_eV": 1.77, "levels": {"(0/−1)": {"r²SCAN+rVV10's_level_as_percent_of_HSE06's_gap": 37, "G₀W₀'s_level_above_its_valence_band_eV": 0.67, "as_percent_of_its_gap": 38, "steps": [{"from_charge": 0, "to_charge": -1, "G₀W₀'s_level_with_the_atoms_held_eV": 1.1, "r²SCAN+rVV10's_relaxation_energy_eV": 0.35, "change_in_a_larger_supercell_eV": -0.08}]}, "(−1/−2)": {"r²SCAN+rVV10's_level_as_percent_of_HSE06's_gap": 51, "G₀W₀'s_level_above_its_valence_band_eV": 0.9, "as_percent_of_its_gap": 51, "steps": [{"from_charge": -2, "to_charge": -1, "G₀W₀'s_level_with_the_atoms_held_eV": 0.7, "r²SCAN+rVV10's_relaxation_energy_eV": 0.24, "change_in_a_larger_supercell_eV": -0.04}]}}}}, "HSE06": {"method": {"name": "HSE06 supercell at one k-point, with the atoms relaxed from where r²SCAN+rVV10 left them after a search in PBEsol, and also from where the other hybrid did, and corrected for its size, with r²SCAN+rVV10's changes of energy in a larger supercell of 144 atoms at four k-points", "program": "Our DFT code, after the semilocal runs in VASP 6.6.1, with our own scripts for the search, the relaxations and the size correction", "known_error": "As it's run here, against 33 measured levels of 4d and 5d metals on a site (21 in Si or Ge), this method was 0.12 eV off on average, or 10% of the gap (32% at worst), and mostly too high, where guessing mid-gap is 26% off. Any that it didn't find in the gap (6) count as at its edge. That passed our mark. The tests of the method as it's run here weren't blind: the calculation, and our rules for which values count, were refined after results on those cases had been seen, though nothing was fitted to them."}, "values": {"host_band_gap_eV": 1.64, "stable_charges": [0, -1, -2], "transition_levels": [{"charges": "0/-1", "above_valence_band_eV": 0.68, "below_conduction_band_eV": 0.96}, {"charges": "-1/-2", "above_valence_band_eV": 0.95, "below_conduction_band_eV": 0.69}], "capture_of_a_carrier": {"check_of_the_relaxation_energy": {"method": "r²SCAN+rVV10 in VASP, on its own structures, corrected for each cell's size", "in_the_first_supercell_at_one_k_point_eV": 0.24, "in_144_atoms_with_four_k_points_eV": 0.24}, "charge_before": -2, "captures": "hole", "zero_phonon_line_eV": 0.95, "relaxation_energy_eV": 0.34, "mean_phonon_energy_meV": 18, "huang_rhys_factor": 18.1, "classical_barrier_to_nonradiative_capture_eV": 0.28, "emission_peak_if_radiative_eV": 0.61, "emission_width_at_300_K_eV": 0.32}}}, "DD-RSH-CAM": {"method": {"name": "DD-RSH-CAM supercell at one k-point, with the atoms relaxed from where r²SCAN+rVV10 left them after a search in PBEsol, and also from where the other hybrid did, and corrected for its size, with r²SCAN+rVV10's changes of energy in a larger supercell of 144 atoms at four k-points", "program": "Our DFT code, after the semilocal runs in VASP 6.6.1, with our own scripts for the search, the relaxations and the size correction", "known_error": "As it's run here, against 31 measured levels of 4d and 5d metals on a site (21 in Si or Ge), this method was 0.17 eV off on average, or 13% of the gap (32% at worst), and mostly too high, where guessing mid-gap is 25% off. Any that it didn't find in the gap (6) count as at its edge. That passed our mark. It gave no value for 2 more. The tests of the method as it's run here weren't blind: the calculation, and our rules for which values count, were refined after results on those cases had been seen, though nothing was fitted to them."}, "values": {"host_band_gap_eV": 1.57, "stable_charges": [0, -1, -2], "transition_levels": [{"charges": "0/-1", "above_valence_band_eV": 0.57, "below_conduction_band_eV": 1.0}, {"charges": "-1/-2", "above_valence_band_eV": 1.0, "below_conduction_band_eV": 0.57}], "capture_of_a_carrier": {"check_of_the_relaxation_energy": {"method": "r²SCAN+rVV10 in VASP, on its own structures, corrected for each cell's size", "in_the_first_supercell_at_one_k_point_eV": 0.24, "in_144_atoms_with_four_k_points_eV": 0.24}, "charge_before": -2, "captures": "hole", "zero_phonon_line_eV": 1.0, "relaxation_energy_eV": 0.54, "mean_phonon_energy_meV": 18, "huang_rhys_factor": 30.6, "classical_barrier_to_nonradiative_capture_eV": 0.1, "emission_peak_if_radiative_eV": 0.47, "emission_width_at_300_K_eV": 0.4}}}}, "agreement": "The functionals r²SCAN+rVV10, HSE06 and DD-RSH-CAM agree that this defect can turn negative (an acceptor level), and that it is stable at a charge of 0, −1 and −2. A level counts here however deep it is, and needn't dope the crystal. Of the levels that can be compared, (−1/−2) differs most: r²SCAN+rVV10, HSE06 and DD-RSH-CAM put it 51%, 58% and 64% of the way up their gaps, and differ by 13% of the gap. These results aren't independent: the hybrids start from r²SCAN+rVV10's structures and spins, or from each other's, and try no other charge, and r²SCAN+rVV10 takes HSE06's band edges. At a charge of −2 the two hybrids ended in different structures. Each tried the other's only where its notes say so, and no value of r²SCAN+rVV10's comes from either.", "formation_energy_from_the_elements_in_mid_gap": {"about": "The guest comes from its element at 0 K, and any atom that it replaces returns to its own, so no compound limits their chemical potentials. The Fermi level is in the middle of HSE06's gap, and each method has its own lowest charge there. The elements have r²SCAN's structures and magnetic orders in each method, but for weak moments and moves worth under 0.05 eV, and any change that r²SCAN found in a larger supercell is added in each. Unless it's noted otherwise, the r²SCAN and rev-vdW-DF2 values are VASP's, shifted by our DFT code's difference from it on single points in r²SCAN. The HSE06 value comes from the same code and supercells as its levels, with no dispersion forces. The rev-vdW-DF2 value comes from single points in VASP on r²SCAN's structures and spins, at each charge within 0.5 eV of the lowest in r²SCAN. HSE06's and rev-vdW-DF2's formation energies haven't been checked against measurements. The charge in mid-gap is −1 in r²SCAN+rVV10, −1 in HSE06, −2 in rev-vdW-DF2. HSE06's value rests on elemental Pd, and a hybrid is poorly suited to a metal with partly filled d bands.", "r²SCAN+rVV10": {"program": "VASP, shifted towards our DFT code", "charge": -1, "energy_eV": 0.39}, "HSE06": {"program": "our DFT code", "charge": -1, "energy_eV": 0.11, "by_charge_with_fermi_level_at_valence_band_top_eV": {"0": 0.25, "−1": 0.93, "−2": 1.88}}, "rev-vdW-DF2": {"program": "VASP, shifted towards our DFT code", "charge": -2, "energy_eV": 0.69}, "agreement": {"on_the_sign": "they agree", "spread_eV": 0.58, "spread_as_percent_of_the_mean_size": 146}}, "explaining_quantities": {"about": "These are for the first supercell, and the charges that came out stable, except those whose energy is only an estimate. Each functional relaxes from the last one's structure, and stops once it's predicted to gain under 8 meV more (16 in r²SCAN, after its first step), so distances may be a few hundredths of an Å off its own minimum, or still the last one's. One k-point can split bonds that should be equal, by as much as 6% for a soft centre in a narrow gap, and so a splitting of that size doesn't show a real distortion. A guest's move off its site may be false too. Orbitals are Kohn–Sham ones at the supercell's one k-point, which misses the band edges, and count from that functional's own valence-band top with no correction for the cell's charge, so they aren't transition levels. The nearest atoms needn't all be bonded.", "host_band_edges_on_r²SCAN+rVV10's_structure_with_the_mean_potentials_aligned": {"r²SCAN+rVV10": {"valence_band_top_eV": 0.0, "conduction_band_bottom_eV": 1.24}, "HSE06": {"valence_band_top_eV": -0.19, "conduction_band_bottom_eV": 1.43}}, "host_static_permittivity_in_r²SCAN_principal_values": [16.8, 17.2, 20.9], "r²SCAN+rVV10": {"moments_and_shares": "within VASP's atomic spheres", "nearest_atoms_of_the_replaced_atom_Å": {"S": [2.44, 2.44], "Se": [2.57]}, "by_charge": {"0": {"nearest_atoms_Å": {"S": [2.33, 2.34, 2.51], "Se": [2.48]}, "guest_off_its_site_Å": 0.83, "largest_move_of_a_host_atom_Å": 0.56, "the_cell's_moment_μB": 0, "highest_filled_orbital": {"eV": -0.16, "percent_on_the_guest": 7}, "lowest_empty_orbital": {"eV": 0.63, "percent_on_the_guest": 41}}, "-1": {"nearest_atoms_Å": {"S": [2.41, 2.64, 2.68], "Ge": [2.67, 2.67], "Se": [2.69]}, "guest_off_its_site_Å": 0.91, "largest_move_of_a_host_atom_Å": 0.8, "the_cell's_moment_μB": 1, "moment_on_the_guest_μB": 0.38, "highest_filled_orbital": {"eV": 0.21, "percent_on_the_guest": 31}, "lowest_empty_orbital": {"eV": 0.61, "percent_on_the_guest": 41}}, "-2": {"nearest_atoms_Å": {"S": [2.37, 2.74, 2.75], "Ge": [2.5, 2.5], "Se": [2.87]}, "guest_off_its_site_Å": 1.06, "largest_move_of_a_host_atom_Å": 0.78, "the_cell's_moment_μB": 0, "highest_filled_orbital": {"eV": 0.3, "percent_on_the_guest": 34}, "lowest_empty_orbital": {"eV": 1.24, "percent_on_the_guest": 18}}}}, "HSE06": {"moments_and_shares": "Hirshfeld's and Voronoi's, in our DFT code", "nearest_atoms_of_the_replaced_atom_Å": {"S": [2.43, 2.44], "Se": [2.56]}, "by_charge": {"0": {"nearest_atoms_Å": {"S": [2.33, 2.34, 2.49], "Se": [2.45]}, "guest_off_its_site_Å": 0.84, "largest_move_of_a_host_atom_Å": 0.58, "the_cell's_moment_μB": 0, "highest_filled_orbital": {"eV": -0.18, "percent_on_the_guest": 2}, "lowest_empty_orbital": {"eV": 1.13, "percent_on_the_guest": 29}}, "-1": {"nearest_atoms_Å": {"S": [2.43, 2.62, 2.67], "Se": [2.66], "Ge": [2.76, 2.76]}, "guest_off_its_site_Å": 0.89, "largest_move_of_a_host_atom_Å": 0.81, "the_cell's_moment_μB": 1, "moment_on_the_guest_μB": 0.47, "highest_filled_orbital": {"eV": 0.16, "percent_on_the_guest": 18}, "lowest_empty_orbital": {"eV": 1.28, "percent_on_the_guest": 33}}, "-2": {"nearest_atoms_Å": {"S": [2.38, 2.75, 2.76], "Ge": [2.53, 2.53], "Se": [2.91]}, "guest_off_its_site_Å": 1.09, "largest_move_of_a_host_atom_Å": 0.75, "the_cell's_moment_μB": 0, "highest_filled_orbital": {"eV": 0.31, "percent_on_the_guest": 23}, "lowest_empty_orbital": {"eV": 1.67, "percent_on_the_guest": 9}}}}, "DD-RSH-CAM": {"moments_and_shares": "Hirshfeld's and Voronoi's, in our DFT code", "nearest_atoms_of_the_replaced_atom_Å": {"S": [2.44, 2.44], "Se": [2.57]}, "by_charge": {"0": {"nearest_atoms_Å": {"S": [2.34, 2.35, 2.49], "Se": [2.45]}, "guest_off_its_site_Å": 0.83, "largest_move_of_a_host_atom_Å": 0.58, "the_cell's_moment_μB": 0, "highest_filled_orbital": {"eV": -0.18, "percent_on_the_guest": 1}, "lowest_empty_orbital": {"eV": 1.18, "percent_on_the_guest": 28}}, "-1": {"nearest_atoms_Å": {"S": [2.46, 2.64, 2.68], "Se": [2.69], "Ge": [2.79, 2.79]}, "guest_off_its_site_Å": 0.87, "largest_move_of_a_host_atom_Å": 0.76, "the_cell's_moment_μB": 1, "moment_on_the_guest_μB": 0.58, "highest_filled_orbital": {"eV": 0.02, "percent_on_the_guest": 10}, "lowest_empty_orbital": {"eV": 1.52, "percent_on_the_guest": 27}}, "-2": {"nearest_atoms_Å": {"S": [2.37, 2.75, 2.8], "Ge": [2.47, 2.48]}, "guest_off_its_site_Å": 1.27, "largest_move_of_a_host_atom_Å": 0.28, "the_cell's_moment_μB": 0, "highest_filled_orbital": {"eV": 0.07, "percent_on_the_guest": 18}, "lowest_empty_orbital": {"eV": 1.66, "percent_on_the_guest": 6}}}}}, "structure": {"host": {"relaxed_in": "r²SCAN+rVV10", "relaxed_by": "our DFT code", "cell": {"a": 5.773, "b": 5.773, "c": 11.269, "alpha": 101.96, "beta": 101.63, "gamma": 101.46}, "sites": [["Ge", "2i", 0.1141, 0.2519, 0.1172], ["Ge", "2i", 0.2436, 0.6238, 0.6297], ["Ge", "2i", 0.2426, 0.8629, 0.371], ["Ge", "2i", 0.3783, 0.2491, 0.8775], ["Se", "2i", 0.299, 0.2985, 0.3499], ["S", "2i", 0.1939, 0.2135, 0.657], ["S", "2i", 0.2077, 0.6946, 0.1495], ["S", "2i", 0.2966, 0.8087, 0.8512]], "starting_structure": "an ordered model of a disordered alloy, made by putting other elements into a structure from the Materials Project or the Crystallography Open Database and relaxing it with the learned potential PET-OMat"}, "defect_in_r²SCAN+rVV10": {"supercell_vectors_Å": [[2.353, -11.303, 0.0], [-11.546, -0.059, -0.001], [-3.515, 2.827, -10.665]], "the_16_nearest_atoms_from_the_guest_by_charge_Å": {"0": [["S", -1.98, -1.15, 0.48], ["S", 0.69, 2.19, 0.48], ["Se", 0.9, -0.69, 2.2], ["S", -0.67, 0.58, -2.34], ["Ge", 0.49, -2.71, -2.22], ["Ge", 2.75, 0.13, -2.23], ["Ge", -2.81, 2.26, 0.25], ["Ge", -2.16, -0.61, 2.85], ["Ge", 0.14, 2.3, 2.86], ["Ge", 3.01, 2.36, 0.24], ["Ge", -1.68, -3.46, 0.24], ["S", -2.23, 1.82, 2.57], ["Ge", -0.72, 3.07, -2.22], ["Ge", -3.13, 0.14, -2.27], ["S", 1.72, -3.72, 0.46], ["S", 3.99, -0.92, 0.47]], "-1": [["S", -1.12, 0.91, -1.93], ["S", -2.3, -0.7, 1.09], ["Ge", 0.19, -2.3, -1.35], ["Ge", 2.27, 0.32, -1.37], ["S", 0.15, 2.43, 1.12], ["Se", 0.69, -0.54, 2.55], ["Ge", 2.47, 2.65, 0.85], ["Ge", -2.07, -3.02, 0.84], ["S", 2.54, -2.02, -1.94], ["Ge", -1.15, 3.37, -1.63], ["Ge", -3.54, 0.48, -1.68], ["S", 1.44, -3.53, 1.13], ["S", 3.76, -0.69, 1.15], ["Ge", -3.14, 2.51, 0.93], ["Ge", -2.42, -0.31, 3.45], ["Ge", -0.21, 2.5, 3.47]], "-2": [["S", -1.16, 0.92, -1.85], ["Ge", 0.13, -2.22, -1.15], ["Ge", 2.19, 0.36, -1.15], ["S", 0.12, 2.41, 1.3], ["S", -2.33, -0.71, 1.28], ["Se", 0.69, -0.58, 2.72], ["S", 2.49, -2.0, -1.75], ["Ge", 2.45, 2.66, 1.02], ["Ge", -2.11, -3.02, 1.01], ["Ge", -1.19, 3.37, -1.52], ["Ge", -3.57, 0.5, -1.57], ["S", 3.75, -0.69, 1.34], ["S", 1.43, -3.55, 1.31], ["S", 1.76, 0.88, -3.65], ["Ge", -3.16, 2.49, 1.09], ["Ge", -0.54, 0.49, -4.2]]}}}, "notes": {"on all the methods": ["Charges from +2 to −2 were calculated, in a supercell of 64 atoms whose images lie 11.5 Å apart. There, at one mean-value k-point, away from Γ, VASP relaxed 115 defect structures with PBEsol, and then, with r²SCAN+rVV10, the best at each charge that the defect held. A relaxation stops, often at its first step in the second functional, once it is predicted to gain under 4 meV more in the first or 8 meV in the second (16 after its first step), and that gain is counted. One that runs out of steps may have up to 50 meV left. The size correction (after Kumagai and Oba) uses a static permittivity of 17 to 21 by axis. Of the structures in PBEsol, 36 began from random distortions on the reported site, at charges of 0, −1 and −2. Where PBEsol left other forms near the best there, the lowest few were relaxed in r²SCAN+rVV10 too. Last, eight in PBEsol began from the best structure of a nearby charge, which led to a lower state at a charge of +1. That stage, with its finds carried to nearby charges, lowered the first supercell's own state by 0.53 eV at +1. Since the first supercell's size can decide between close structures, four more of them, at charges of −1 and −2, were relaxed in r²SCAN+rVV10 in a larger one too. No clearly lower state came of that. Each of three sites of Ge had its own search through the charges. The numbers here are for the site Ge1, on which the defect costs least in r²SCAN+rVV10, to within 0.1 eV, in mid-gap. Of the four sites that Ge has, only three were calculated.", "The levels on the other sites are only for information, and are from r²SCAN+rVV10's energies in the first supercell, counted from HSE06's valence-band top. On Ge4 it costs 0.06 eV more in mid-gap, and has (0/−1) at 0.68 eV; (−1/−2) at 0.76 eV. On Ge3 it costs 0.18 eV more in mid-gap, and has (0/−1) at 0.62 eV; (−1/−2) at 0.75 eV.", "An electron that might trap itself beside it wasn't sought.", "Only the nearest neighbours are listed, so longer bonds may be left out.", "An element's sites are numbered in the order in which the structure lists them.", "Every value leaves out spin–orbit coupling, which in r²SCAN+rVV10 hardly changes the host's gap.", "The host was relaxed with its symmetry kept. On a coarser k-mesh that both codes took, VASP's gap with the supercell's PAW files differs from our DFT code's in HSE06 by +0.005 eV (+0.3%), and in DD-RSH-CAM by +0.045 eV (+2.9%). The conduction-band bottom is set by our DFT code's gap, so depths below it from VASP's cells would change by as much against VASP's own.", "DD-RSH-CAM's share of exact exchange comes from the electronic permittivity in r²SCAN, and wasn't made self-consistent. Fitted to the screening in the random-phase approximation on r²SCAN's bands, its inverse range is 1.26 Å⁻¹.", "The search can still miss a lower structure. In 91 settled defects of a random sample, twelve further random starting structures at each charge that they held lowered the least energy at some Fermi level by over 0.1 eV in 11, in r²SCAN's first supercell. The median of those falls was 0.4 eV (17% of the gap), and the largest 1.9 eV. Counting unstable charges too, 27 of 424 states fell by over 0.1 eV. This record's values include no such further random structures.", "To scale any error here, 0.1 eV is 6.2% of this crystal's gap in HSE06. The tests and other runs of ours that the methods' notes cite mostly used earlier builds of the programs."], "on r²SCAN+rVV10": ["Aligned by the mean electrostatic potential, HSE06's valence-band top lies 0.19 eV below r²SCAN+rVV10's, and its conduction-band bottom 0.19 eV above r²SCAN+rVV10's, whose gap is 1.24 eV with the supercell's settings. Unless it is said below, a deep level stays put while those edges move, so its depth changes by that edge's shift.", "With r²SCAN+rVV10, VASP also relaxed the states that are stable or nearly so in a larger supercell, of 144 atoms whose images lie 15.3 Å apart, and corrected them likewise. That changed their energies by +0.02 eV at +1, +0.06 eV at 0, −0.02 eV at −1 and −0.07 eV at −2. In that cell they and the perfect crystal were last relaxed with four k-points in place of one, which by itself changed their energies by up to 0.05 eV, except that a state with a trapped or a widely spread carrier kept one, and takes that change from a state without it. The results include those changes, while the structures and the relaxation that follows a capture are the first cell's. Any other charge takes the change of the nearest one that was repeated. Counting from the valence-band top, the first cell alone gave (0/−1) at 0.67 eV; (−1/−2) at 0.86 eV.", "No positive state was found to be stable in the gap (though the crossing (+1/0) lies only 0.11 eV inside the valence band).", "At a charge of 0, it has 3 S at 2.33 to 2.51 Å and 1 Se at 2.48 Å, where Ge had 2 S at 2.44 Å and 1 Se at 2.56 Å, and lies 0.8 Å off the site. At a charge of −1, with one unpaired electron and 46% of the atoms' spin on one Pd, it has 3 S at 2.41 to 2.68 Å, 2 Ge at 2.67 Å and 1 Se at 2.69 Å, where Ge had 2 S at 2.44 Å and 1 Se at 2.56 Å, and lies 0.9 Å off the site, and one Se atom has moved 0.8 Å towards the defect's site. At a charge of −2, it has 3 S at 2.37 to 2.75 Å, 2 Ge at 2.50 Å and 1 Se at 2.87 Å, where Ge had 2 S at 2.44 Å and 1 Se at 2.56 Å, and lies 1.1 Å off the site, and one Se atom has moved 0.8 Å towards the defect's site.", "These energies put the crystal 27 meV per atom above its competing phases of other formulas, which is within the functional's error, so it is taken as level with them, which narrows the chemical potentials' range or fixes them.", "At a charge of −2 the defect can capture a hole from the valence-band top, which frees 0.82 eV. The atoms then move, by 3.1 amu^½ Å in mass-weighted distance, and give 0.24 eV to phonons, so the emission peaks at 0.57 eV. Of that relaxation, 0.05 eV is the correction for the cell's size, mostly for the ions' polarisation beyond it. The motion and its forces are only those within the cell. The two states' parabolas cross 0.34 eV up, which is the classical barrier to capture without light. Any error in HSE06's gap passes into these energies. With the atoms held, the captured hole's level lies near its band as the supercell's own run has that, which needn't be at the edge from which these energies count. So it may be mixed with that band's states, which would weaken the forces, and the phonons' energy, the Huang–Rhys factor and any emission's width aren't settled. This isn't the light of a transition within Pd's own d or f shells, which wasn't calculated. In our tests of an earlier version of this method in GaN, emission peaks were 0.15 to 0.9 eV too low, or 4 to 26% of its gap.", "Where Pd has a partly filled d or f shell, its levels are less sure, since r²SCAN misplaces such a shell.", "These numbers aren't settled, and are only for information. With the Fermi level at the valence-band top, the formation energy came out at 2.42 eV at a charge of +2.", "With the Fermi level less than 0.14 eV below the conduction-band bottom its energy is below zero, so it would form until it had pushed the Fermi level back.", "At a charge of +1, where it isn't stable, the last carriers may be the band's own, which only so small a cell holds near the defect. The charge −1 is stable by only 0.11 eV, which is within this method's error, so it may not be stable at all.", "The chemical potentials rest on energies at 0 K in r²SCAN+rVV10, by our DFT code, of the elements, the host and any competing phases, each relaxed within its symmetry and searched for lower magnetic states in small cells. Those phases were picked from lists of known and predicted crystals by earlier calculations and learned potentials' estimates, so one may have been missed. Unmeasured cells that seem to be only the host with a little of the guest weren't counted.", "The potentials depend on a compound of which our lists have no measured structure. If it isn't really so stable, the defect would usually cost less."], "on HSE06": ["Our DFT code then relaxed the perfect cell and six of the defect's structures in HSE06, on the same lattice but without dispersion forces. The perfect cell's atoms moved by up to 0.02 Å, which gained 0.02 eV, and the defect's structures were given the same moves beforehand. The valence-band top and the gap of 1.64 eV are HSE06's by our DFT code for the crystal's own cell, whose atoms were relaxed likewise, but on a k-mesh and with its symmetry kept. That widened the gap by 0.02 eV.", "At each structure's end our DFT code searched for a lower electronic state, with the net spin free. The atoms were held in that search, so it can miss a state that is lower only once they have moved. For the states that count it found none more than 0.03 eV lower.", "At a charge of −2 the defect was also relaxed from the structure and spin that it has in DD-RSH-CAM, which gave no clearly lower state that it holds tightly.", "With r²SCAN+rVV10, VASP also relaxed the states that are stable or nearly so in a larger supercell, of 144 atoms whose images lie 15.3 Å apart, and corrected them likewise. That changed their energies by +0.02 eV at +1, +0.06 eV at 0, −0.02 eV at −1 and −0.07 eV at −2. In that cell they and the perfect crystal were last relaxed with four k-points in place of one, which by itself changed their energies by up to 0.05 eV, except that a state with a trapped or a widely spread carrier kept one, and takes that change from a state without it. HSE06 wasn't run in that cell, and its energies at those charges are given the same changes. Any other charge takes the change of the nearest one that was repeated.", "As the Fermi level rises through the gap, the defect's charge goes from 0 to −1, then −2. (0/−1) lies 0.68 eV above the valence-band top and 0.96 eV below the conduction-band bottom. (−1/−2) lies 0.95 eV above the valence-band top and 0.69 eV below the conduction-band bottom. No positive state was found to be stable in the gap (though the crossing (+1/0) lies only 0.13 eV inside the valence band).", "Counting from the valence-band top, the study from r²SCAN+rVV10's energies, in HSE06's gap of 1.62 eV on r²SCAN's structure, has (0/−1) at 0.59 eV; (−1/−2) at 0.82 eV.", "At a charge of 0, it has 3 S at 2.33 to 2.49 Å and 1 Se at 2.45 Å, where Ge had 2 S at 2.43 Å and 1 Se at 2.55 Å, and lies 0.8 Å off the site. At a charge of −1, with one unpaired electron and 47% of the atoms' spin on one Pd, it has 3 S at 2.43 to 2.67 Å, 1 Se at 2.66 Å and 2 Ge at 2.76 Å, where Ge had 2 S at 2.43 Å and 1 Se at 2.55 Å, and lies 0.9 Å off the site, and one Se atom has moved 0.8 Å towards the defect's site. At a charge of −2, it has 3 S at 2.38 to 2.76 Å, 2 Ge at 2.53 Å and 1 Se at 2.91 Å, where Ge had 2 S at 2.43 Å and 1 Se at 2.55 Å, and lies 1.1 Å off the site, and one Se atom has moved 0.8 Å towards the defect's site.", "The defect's own relaxation in HSE06 gained 0.03 eV at +2, 0.03 eV at +1, 0.02 eV at 0, 0.04 eV at −1 and 0.02 eV at −2.", "At a charge of −2 the defect can capture a hole from the valence-band top, which frees 0.95 eV. The atoms then move, by 3.8 amu^½ Å in mass-weighted distance, and give 0.34 eV to phonons, so the emission peaks at 0.61 eV. Of that relaxation, 0.05 eV is the correction for the cell's size, mostly for the ions' polarisation beyond it. The motion and its forces are only those within the cell. By the forces that set off that motion, the phonons' mean energy is 18 meV, and so the Huang–Rhys factor is 18. That makes the band 0.19 eV wide at half its height in the cold, and 0.32 eV at 300 K. The two states' parabolas cross 0.28 eV up, which is the classical barrier to capture without light. Any error in HSE06's gap passes into these energies. Stiff modes rule the phonons' mean energy, so the Huang–Rhys factor is a lower bound. This isn't the light of a transition within Pd's own d or f shells, which wasn't calculated. This hybrid's light, as it's calculated here, wasn't checked against measurement.", "Where Pd has a partly filled d or f shell, its levels are less sure, since its starting structures and spins come from semilocal functionals, and a hybrid too can misplace such a shell."], "on DD-RSH-CAM": ["Our DFT code then relaxed the perfect cell and six of the defect's structures in DD-RSH-CAM, on the same lattice but without dispersion forces. The perfect cell's atoms moved by up to 0.01 Å, which gained 0.01 eV, and the defect's structures were given the same moves beforehand. The valence-band top and the gap of 1.57 eV are DD-RSH-CAM's by our DFT code for the crystal's own cell, whose atoms were relaxed likewise, but on a k-mesh and with its symmetry kept. That widened the gap by 0.01 eV. DD-RSH-CAM's share of exact exchange falls from 100% at short range to 9% at long range, which is the inverse of the crystal's electronic permittivity, and is half way between at 0.4 Å.", "At each structure's end our DFT code searched for a lower electronic state, with the net spin free. The atoms were held in that search, so it can miss a state that is lower only once they have moved. At a charge of +2 it found a state 0.06 eV lower, with a net moment of 0.0 μB, which isn't counted, since a carrier is in a band or a wide orbital there, which gains too much by exchange with itself in so small a cell.", "At a charge of −2 the defect was also relaxed from the structure and spin that it has in HSE06, which gave no clearly lower state that it holds tightly.", "With r²SCAN+rVV10, VASP also relaxed the states that are stable or nearly so in a larger supercell, of 144 atoms whose images lie 15.3 Å apart, and corrected them likewise. That changed their energies by +0.02 eV at +1, +0.06 eV at 0, −0.02 eV at −1 and −0.07 eV at −2. In that cell they and the perfect crystal were last relaxed with four k-points in place of one, which by itself changed their energies by up to 0.05 eV, except that a state with a trapped or a widely spread carrier kept one, and takes that change from a state without it. DD-RSH-CAM wasn't run in that cell, and its energies at those charges are given the same changes. Any other charge takes the change of the nearest one that was repeated.", "As the Fermi level rises through the gap, the defect's charge goes from 0 to −1, then −2. (0/−1) lies 0.57 eV above the valence-band top and 1.00 eV below the conduction-band bottom. (−1/−2) lies 1.00 eV above the valence-band top and 0.57 eV below the conduction-band bottom. No positive state was found to be stable in the gap.", "Counting from the valence-band top, the study from r²SCAN+rVV10's energies, in HSE06's gap of 1.6 eV, has (0/−1) at 0.59 eV; (−1/−2) at 0.82 eV. That puts (0/−1) 1.02 eV and (−1/−2) 0.80 eV below HSE06's conduction-band bottom.", "At a charge of 0, it has 3 S at 2.34 to 2.49 Å and 1 Se at 2.45 Å, where Ge had 2 S at 2.43 Å and 1 Se at 2.56 Å, and lies 0.8 Å off the site. At a charge of −1, with one unpaired electron and 57% of the atoms' spin on one Pd, it has 3 S at 2.46 to 2.68 Å, 1 Se at 2.69 Å and 2 Ge at 2.79 Å, where Ge had 2 S at 2.43 Å and 1 Se at 2.56 Å, and lies 0.9 Å off the site, and one Se atom has moved 0.8 Å towards the defect's site. At a charge of −2, it has 3 S at 2.37 to 2.80 Å and 2 Ge at 2.47 Å, where Ge had 2 S at 2.43 Å and 1 Se at 2.56 Å (of which 1 Se is now 3.67 Å away), and lies 1.3 Å off the site.", "In DD-RSH-CAM some of the charge is in a band at a charge of +1, so that state is left out.", "The defect's own relaxation in DD-RSH-CAM gained 0.02 eV at +2, 0.02 eV at 0, 0.07 eV at −1 and 0.12 eV at −2.", "At a charge of −2 the defect can capture a hole from the valence-band top, which frees 1.00 eV. The atoms then move, by 8.5 amu^½ Å in mass-weighted distance, and give 0.54 eV to phonons, so the emission peaks at 0.47 eV. Of that relaxation, 0.06 eV is the correction for the cell's size, mostly for the ions' polarisation beyond it. The motion and its forces are only those within the cell. By the forces that set off that motion, the phonons' mean energy is 18 meV, and so the Huang–Rhys factor is 31. That makes the band 0.23 eV wide at half its height in the cold, and 0.40 eV at 300 K. The two states' parabolas cross 0.10 eV up, which is the classical barrier to capture without light. Any error in DD-RSH-CAM's gap passes into these energies. Stiff modes rule the phonons' mean energy, so the Huang–Rhys factor is a lower bound. This isn't the light of a transition within Pd's own d or f shells, which wasn't calculated. This hybrid's light, as it's calculated here, wasn't checked against measurement.", "Where Pd has a partly filled d or f shell, its levels are less sure, since its starting structures and spins come from semilocal functionals, and a hybrid too can misplace such a shell."]}, "run_times": ["HSE06 single point, with a search for lower states, in our DFT code, 2 runs (64 atoms): 500 to 770 s each on 8 vCPUs (Intel Xeon).", "HSE06 relaxation, with a search for lower states, in our DFT code, 7 runs (64 atoms): 331 to 2,595 s each on 8 vCPUs (AMD EPYC, Intel Xeon).", "HSE06 band edges of the host in our DFT code, 2 runs (16 atoms): 30 to 55 s each on 16 vCPUs (AMD EPYC).", "HSE06 relaxation of the host's own cell in our DFT code (16 atoms): 64 s on 8 vCPUs (Intel Xeon).", "DD-RSH-CAM single point, with a search for lower states, in our DFT code, 2 runs (64 atoms): 559 to 737 s each on 8 vCPUs (AMD EPYC, Intel Xeon).", "DD-RSH-CAM relaxation, with a search for lower states, in our DFT code, 8 runs (64 atoms): 250 to 2,340 s each on 8 vCPUs (AMD EPYC, Intel Xeon).", "DD-RSH-CAM band edges of the host in our DFT code, 2 runs (16 atoms): 67 to 84 s each on 16 vCPUs (Intel Xeon).", "DD-RSH-CAM relaxation of the host's own cell in our DFT code (16 atoms): 215 s on 8 vCPUs (Intel Xeon).", "HSE06 single point of a reference in our DFT code, 2 runs (1 to 2 atoms): 12 to 18 s each on 8 vCPUs (AMD EPYC).", "r²SCAN+rVV10 single point, with a search for lower states, in our DFT code, 4 runs (64 atoms): 82 to 202 s each on 8 vCPUs (AMD EPYC, Intel Xeon).", "r²SCAN+rVV10 single point of a reference in our DFT code, 2 runs (1 to 2 atoms): 3 to 4 s each on 8 vCPUs (AMD EPYC).", "G₀W₀ of the host in our DFT code (16 atoms): 107 s on 16 vCPUs (Intel Xeon).", "G₀W₀ of a doped supercell in our DFT code, 2 runs (64 atoms): 71 s each on 16 vCPUs (AMD EPYC)."]}